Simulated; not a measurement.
{"formula": "NbCo3Ga2", "space_group": "P4/mmm", "property": "magnetocrystalline anisotropy and orbital moments", "method": {"name": "r²SCAN with spin–orbit coupling, in the projected form, by second variation, summed by tetrahedra", "program": "dft", "known_error": "On 20 ferromagnetic metals in our tests, given their measured structures and orders, it had the measured easy direction for 16 and the anisotropy constant within a factor of two for 10, but another order can reverse its sign. r²SCAN has no unique form for spins that can tilt. On 60 random magnets with small cells, in the DFT code but with smearing, older PAW data and coarser k-meshes, the spin–orbit part in its multicollinear form, which we trust less, differed from the projected form's by a median of 21%, and had the other sign for 6. In the projected form, second variation came within 10% of self-consistent runs for 56 of the 58 of those that had both."}, "notes": ["The anisotropy is for 0 K, and includes the dipolar energy. We haven't tested the orbital moments against measurements.", "The remaining notes are on the crystal's structure and ground state.", "r²SCAN puts the magnetic metals Cr, Fe and Co too low in energy beside many of their compounds, so one that has been made can seem unstable, most of all where that element is among its competing phases.", "r²SCAN can give a metal moments that are too large, or that the real one lacks, and can choose the wrong order."], "values": {"anisotropy_constant_MJ_per_m3": 0.3, "anisotropy_energy_meV_per_magnetic_atom": 0.047, "easy_axis": "c", "direction_is_clear_of_the_k_point_error": true, "orbital_moments_μB": {"spins along c": {"Co1": 0.045, "Co2": 0.061}, "spins along a": {"Co1": 0.045, "Co2": 0.061}}}, "structure": {"cell": {"a": 2.852, "c": 9.355}, "sites": [["Nb", "1a", 0, 0, 0], ["Co", "1d", 0.5, 0.5, 0.5], ["Co", "2h", 0.5, 0.5, 0.1877], ["Ga", "2g", 0, 0, 0.3431]], "relaxed_in": "r²SCAN", "starting_structure": "a guess, made by putting other elements into a known structure and scaling its cell"}, "ground_state": {"method": "r²SCAN", "program": "dft", "energy_above_hull_meV_per_atom": 114, "magnetic_order": "antiferromagnetic"}, "notes_on_the_results": {"notes": ["In the calculated order, spins are opposed in all of the Co1–Co1 pairs at 2.85 Å and in all of the Co2–Co2 pairs at 2.85 Å. An element's sites are numbered as they come in the structure. The real crystal's pattern can be another.", "Spin–orbit coupling is added to the collinear state by second variation. In r²SCAN the spin moments within atomic spheres are Co1 ±0.81, Co2 ±1.38 μB.", "The easy axis is c. Spins at right angles to it, along a, cost 0.047 meV per magnetic atom more, so K = 0.297 MJ/m³, to within about 0.009 from the k-points and how they are summed.", "In meV per magnetic atom, the energy along a less that along c is made of +0.0396 from spin–orbit coupling in second variation with smearing, +0.0000 from removing the smearing and +0.0074 from the dipolar fields between the atoms (without a sample's shape). Half the change in each element's spin–orbit energy is Nb −0.0062, Co +0.0428, Ga +0.0034. That splits what two elements cause together equally between them, and would add up to the first part if second order were exact.", "Orbital moments are means over a site's atoms, projected on orthogonalised (Löwdin) atomic orbitals, in second variation, and positive where parallel to the atom's spin.", "The dipolar part is summed over the spin density of the run without spin–orbit coupling. It leaves out each atom's field on itself, taking an atom to be all the points that lie nearest to it. With touching spheres as the atoms, it would be +0.0058 meV per magnetic atom, in place of +0.0074.", "In its projected form, r²SCAN sees the spin density only along the direction that is being tested, so a tilt of the spins away from that direction has no exchange field.", "The finest k-mesh has 1,944 points. The directions' energies are summed on it by tetrahedra, which have no smearing but converge more slowly with the k-mesh. The density, the spin and orbital moments and the elements' shares have a Gaussian smearing of 0.1 eV. The PAW data and the cutoff, of 561 eV, are the defaults of the DFT code."]}, "run_times": {"this_property": ["r²SCAN single point (12 atoms, 243 k-points, spin-polarised): 28 s on 4 vCPUs (Intel Xeon).", "NumPy and SciPy, dipolar sum over the spin density: 7 s on 4 vCPUs (Intel Xeon).", "r²SCAN single point with force-theorem magnetic anisotropy, continued from the converged state (12 atoms, 243 k-points, 1,944-point k-mesh for the non-self-consistent bands, spin-polarised): 4.3 min on 4 vCPUs (Intel Xeon).", "Together these used 20 vCPU-minutes."]}}